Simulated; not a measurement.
{"property": "adsorption energy", "adsorbate": "S", "adsorbate_name": "sulfur atom", "adsorbate_formula": "S", "surface": "Ir(111), with a quarter layer of O in fcc hollows (2×2)", "series": ["Adsorption of single atoms on Ir(111), with a quarter layer of O in fcc hollows (2×2), changing the element"], "definition": "The energy of the slab with one adsorbate, less those of the relaxed clean slab and the free adsorbate, so that a negative one means binding. It has no zero-point, thermal or spin–orbit term.", "method": "Plane-wave PAW DFT, with a dipole correction and Gaussian smearing of 0.2 eV, extrapolated to none. r²SCAN+rVV10 relaxed the slabs at a cutoff of 570 eV with a shifted 2×2 mesh, and their energies are single points with a shifted 3×3 mesh. rev-vdW-DF2, vdW-DF2 and RPBE each relaxed the lowest structure and its references again, with no search of its own (so a looser form may be lower in it) and with the slab scaled to its own lattice, at 510 eV (570 for vdW-DF2). The free adsorbate is in a box, at Γ with 0.01 eV of smearing. The DFT code's cutoffs are the middle of a smooth edge, and its single points have its search for lower electronic states. The slab's runs have no spin, and that with the adsorbate was tested for a magnetic state.", "slab": "The slab was cut from the bulk crystal, with 4 atomic layers. The lowest 2 are held at the bulk's places. Its cell has 64 Ir and 4 O, and one adsorbate on one side, which is 0.98 per nm².", "search": "The learned potential PET-MAD with D3 and another learned potential proposed poses from 128 starts and 8 further moves. DFT took a few steps in 7 trials, and went on to relax 2. The search didn't look for reactions with the surface or for sites beneath it, which may lie lower. Starts were put in contact, so a barrier may lie between the gas and a structure here.", "known_errors": "This sort of face wasn't checked against measurements. On others r²SCAN+rVV10 mostly bound small adsorbates too strongly, with mean errors of 23% for atoms, radicals and CO on bare metals, 31% for other molecules there and 41% on bare conducting compounds. Against the RPA on its own structures, on Cu, Ru, Mo and TiN, r²SCAN+rVV10 bound molecules more strongly by 0.42 eV on average (44%, in 38 cases), and atoms and radicals by 0.45 eV (12%, in 17). rev-vdW-DF2 did so by 21% and 13%. In 70 random cases, two searches that were at least as thorough as this one differed by over 0.05 eV in five (by up to 1.2 eV, or about 50%), and in a sixth only one of them found a minimum with the molecule whole. So a lower structure is missed in a few per cent or more. In 25 cases, 1.3 to 2 times the area moved the energy by 0.02 eV on average (1%), and 0.19 at most. On ten metallic faces two more held layers moved CO's and O's energies by 0.06 eV on average (2%), and by 0.13 at most. ", "adsorption_energy_eV": {"r²SCAN+rVV10": -5.0, "rev-vdW-DF2": -4.88, "vdW-DF2": -3.9, "RPBE": -4.25}, "in_r²SCAN+rVV10": {"geometry": {"about": "A bond here is a distance within 0.4 Å of the sum of two covalent radii, or 0.3 Å with H.", "binding": "It is bonded to 3 Ir of the surface, in a hollow with no atom of the next layer beneath it.", "bonds_to_the_surface": {"adsorbate S to surface Ir": {"ang": [2.28], "bond_index_ICOBI": [0.59]}, "adsorbate S to surface Ir (which had 1 O among its neighbours)": {"ang": [2.29, 2.29], "bond_index_ICOBI": [0.53, 0.53]}}, "height_of_its_lowest_S_over_the_outermost_O_ang": 0.5, "largest_move_in_the_slab_but_for_H_ang": {"O": 0.13}, "shortest_distance_to_its_periodic_images_ang": 10.84}, "parts_of_the_energy_eV": {"straining_the_slab": 0.29, "joining_the_two_in_those_shapes": -5.29}, "rVV10's_term_within_the_whole_eV": -0.24, "bader_charges_e": {"net_on_the_adsorbate's_atoms": -0.18, "at_its_closest_bonds_before_and_after": {"surface Ir": [-0.06, 0.03], "surface Ir (which had 1 O among its neighbours)": [0.23, 0.3]}}, "work_function_clean_and_covered_eV": [5.76, 5.62], "d_band_centre_of_the_clean_site_from_the_fermi_level_eV": {"Ir": -2.27}, "moments_muB": {"free_adsorbate": 2.0, "clean_slab": 0.0, "slab_with_the_adsorbate": 0.0, "of_which_on_the_adsorbate_by_hirshfeld": 0.0}, "vibrations": {"about": "Harmonic and unscaled. The slab is fixed but for atoms bonded to the adsorbate (unless 6.5 or more times as heavy as their partner), so some modes are partly the slab's. The zero-point change is with all of it fixed. The adsorbed list has only modes with over 12% of their kinetic energy on the adsorbate. Modes against the surface are rough, and those under 100 cm⁻¹ aren't listed.", "adsorbed_per_cm": [392], "change_of_zero_point_energy_on_adsorption_eV": 0.06}, "other_relaxed_structures": [{"binding": "It is bonded to 3 Ir of the surface, in a hollow with an atom of the next layer beneath it.", "closest_bonds": ["adsorbate S to surface Ir (which had 1 O among its neighbours), 2.29 Å", "adsorbate S to surface Ir (which had 1 O among its neighbours), 2.29 Å"], "energy_from_the_same_zero_eV": -4.77}], "structure": {"about": "In Å, from the slab's nearest atom, with z along the outward normal.", "cell_ang": [[10.844, 0.0, 0.0], [-5.422, 9.391, 0.0], [0.0, 0.0, 25.0]], "adsorbate": ["S -1.32 -0.76 1.70"], "nearest_atoms_of_the_slab": ["Ir 0.00 0.00 0.00", "Ir -1.43 -2.37 0.07", "Ir -2.78 -0.06 0.07", "O -2.75 1.69 1.18", "O 0.08 -3.23 1.18", "Ir -1.30 2.42 -0.01", "Ir 1.44 -2.34 -0.01", "Ir -4.09 -2.36 -0.02", "Ir -2.71 -1.56 -2.21", "Ir 0.00 -1.56 -2.25"]}}, "as_the_other_functionals_relaxed_it": {"rev-vdW-DF2": {"lattice_longer_by_percent": 0.6, "bond_from_its_S_to_Ir_ang": 2.29}, "vdW-DF2": {"lattice_longer_by_percent": 4.0, "bond_from_its_S_to_Ir_ang": 2.35}, "RPBE": {"lattice_longer_by_percent": 1.4, "bond_from_its_S_to_Ir_ang": 2.3}}, "orbital_levels_from_the_vacuum_eV": {"about": "An empty level within 1.2 eV of the vacuum is left out.", "r²SCAN+rVV10": {"free_adsorbate": {"highest_filled": -6.37, "lowest_empty": -5.07}}}, "runs_below": "They are those on the slab with its adsorbate, and any that ran out of memory. The references' had like inputs, and are left out with their warnings. The first steps were stopped after six on purpose, which the DFT code can call a failure.", "run_times": ["relaxations with a learned potential, and not DFT (69 atoms): 5 s on one shared H100.", "search for poses with the learned potential PET-MAD-S 1.6.0 and D3 (69 atoms): 256 s on 16 vCPUs (Intel Xeon).", "r²SCAN+rVV10 first steps from several poses in the DFT code, 2 runs (69 atoms): 526 to 933 s each on 8 vCPUs (AMD EPYC, Intel Xeon).", "r²SCAN+rVV10 forces at displaced structures, for vibrations, in the DFT code (69 atoms): 3,304 s on 8 vCPUs (Intel Xeon).", "r²SCAN+rVV10 single point (69 atoms): 1,510 s on 16 vCPUs (Intel Xeon).", "r²SCAN+rVV10 single point (69 atoms): 324 s on 8 vCPUs (AMD EPYC).", "rev-vdW-DF2 relaxation (69 atoms): 248 s on 8 vCPUs (Intel Xeon).", "rev-vdW-DF2 single point (69 atoms): 75 s on 8 vCPUs (AMD EPYC).", "vdW-DF2 relaxation (69 atoms): 119 s on 8 vCPUs (AMD EPYC).", "vdW-DF2 single point (69 atoms): 361 s on 8 vCPUs (Intel Xeon).", "RPBE relaxation (69 atoms): 184 s on 8 vCPUs (Intel Xeon).", "RPBE single point (69 atoms): 105 s on 8 vCPUs (AMD EPYC)."]}